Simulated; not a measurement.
{"formula": "Li3BiBr6", "space_group": "C2", "property": "refractive index and optical absorption", "method": {"name": "r²SCAN with spin–orbit coupling, by independent particles, with the shift that would give HSE06's gap without the coupling, and without excitons, local fields or phonons", "program": "dft", "known_error": "In our tests it missed 15 measured gaps of compounds of Tl, Pb or Bi by 0.4 eV on average, mostly too low, and eight refractive indices were 4% too high."}, "notes": ["Each transition is smeared by 0.1 eV, which limits how well an onset is placed.", "The remaining notes are on the crystal's structure and ground state.", "Without spin–orbit coupling, the gap in r²SCAN+rVV10 of a compound of Pb, Bi or Po can be far wider than the real one, as it is in PbTe and Bi₂Te₃.", "With spin–orbit coupling a gap in r²SCAN+rVV10 is usually too narrow, so it needn't be nearer the real one than the gap without."], "structure": {"cell": {"a": 6.862, "b": 11.952, "c": 6.796, "beta": 110.05}, "sites": [["Li", "2a", 0, 0, 0], ["Li", "2a", 0, 0.3388, 0], ["Li", "2b", 0, 0.508, 0.5], ["Bi", "2a", 0, 0.6686, 0], ["Br", "4c", 0.246, 0.498, 0.2563], ["Br", "4c", 0.2392, 0.1628, 0.2496], ["Br", "4c", 0.2406, 0.3456, 0.7597]], "relaxed_in": "r²SCAN+rVV10", "starting_structure": "a calculated one, made by putting other elements into a structure from the Materials Project or the Crystallography Open Database and relaxing it with the learned potential PET-OMat"}, "values": {"refractive_index_at_long_wavelengths": 2.12, "electronic_permittivity": 4.48, "refractive_index_at_589_nm": 2.25, "refractive_index_at_589_nm_by_polarisation": {"nearly perpendicular to the ab plane": 2.22, "at 6° from a": 2.26, "along b": 2.28}, "birefringence_at_long_wavelengths": 0.053, "birefringence_at_589_nm": 0.064, "abbe_number": 9.2, "onset_of_direct_absorption_at_1_per_μm_eV": 3.22, "onset_above_band_gap_eV": 0.1, "onset_of_direct_absorption_at_10_per_μm_eV": 3.26, "direct_absorption_at_589_nm_per_μm": 0, "efficiency_of_an_ideal_solar_cell_0.5_μm_thick_by_direct_absorption_percent": 2.6}, "ground_state": {"method": "r²SCAN+rVV10", "program": "dft", "energy_above_hull_meV_per_atom": 5, "magnetic_order": "none"}, "notes_on_the_results": {"notes": ["Every transition is moved up by 0.44 eV, which without the coupling would make the least direct gap 4.18 eV, as in HSE06. The coupling narrows r²SCAN's least direct gap by 0.96 eV, to 2.78 eV, which the shift makes 3.22 eV. It narrows r²SCAN's band gap by 0.96 eV, and the same change turns the 4.08 eV in HSE06 into 3.12 eV.", "All polarisations reach 1 per μm together, at 3.22 eV.", "Up to 10 eV, the mean ε₂, smoothed by 0.1 eV, has 5 peaks, of which the lowest in energy and the most prominent are 4.6 at 3.5 eV, 3.7 at 4.3 eV, 4.9 at 5.3 eV and 4.9 at 6.0 eV.", "Sunlight (AM1.5G) offers 1.3 mA/cm² above the band gap of 3.12 eV, of which a film 500 nm thick on a mirror, with no reflection at its front, absorbs 1.0 by direct transitions. With only the radiative loss of a perfect absorber with that gap, a film's efficiency would be 2.6%.", "Without the coupling, by the same functional and shift, absorption would reach 1 per μm at 4.18 eV, which is 0.10 eV above its band gap of 4.08 eV; the spread between polarisations would be 0.17 eV; the index at 589 nm would be 2.16; the Abbe number would be 16.2; a film's efficiency would be 0.0%."]}, "run_times": {"this_property": ["r²SCAN single point, 2 runs (10 atoms): 8 s (36 k-points) and 22 s (180 k-points) on 4 vCPUs (Intel Xeon 6975P-C).", "r²SCAN single point with band energies, 2 runs (10 atoms, 36 k-points): 12 s (bands at 17 k-points) and 27 s (bands at 70 k-points) on 4 vCPUs (Intel Xeon).", "r²SCAN single point with band energies (10 atoms, 36 k-points, bands at 23 k-points): 3 s on one H100 GPU.", "HSE06 single point with band energies (10 atoms, 3×3×3 k-mesh, bands at 8 k-points): 9 s on 16 vCPUs (AMD EPYC).", "r²SCAN+SOC single point with band energies (10 atoms, 36 k-points, with a search for the band edges over many further k-points): 19 s on 16 vCPUs (Intel Xeon).", "r²SCAN+SOC single point with independent-particle optics (10 atoms, 4×4×4 k-mesh, 12×12×12 k-mesh for the optics, 162 bands): 8.2 min on 16 vCPUs (Intel Xeon).", "r²SCAN single point with independent-particle optics (10 atoms, 4×4×4 k-mesh, 12×12×12 k-mesh for the optics, 81 bands): 1.9 min on 16 vCPUs (Intel Xeon).", "r²SCAN single point with independent-particle optics (10 atoms, 4×4×4 k-mesh, 81 bands, k·p interpolation between the k-points): 92 s on 4 vCPUs (Intel Xeon).", "Together these used 3.0 vCPU-hours and 3 s of an H100."]}}